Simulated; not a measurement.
{"formula": "Cs3AcNp2O9", "space_group": "P-3m1", "property": "refractive index and optical absorption", "method": {"name": "r²SCAN by independent particles, moved to HSE06's gap, without excitons, local fields, phonons or spin–orbit coupling", "program": "dft", "known_error": "We have no test on magnets, and in our tests on 54 other crystals with direct gaps over 1.2 eV, it missed the refractive index measured below the gap by 3% on average."}, "notes": ["In a magnet one shift for all transitions is crude, and those within an ion's own shell, which colour many such crystals, are missing. With Np, spin–orbit coupling could lower the edge by anything from almost nothing to about 1.2 eV, and no value from this spectrum is corrected for that. If p, d or f levels of Np form a band edge, spin–orbit coupling mixes them, which can brighten a weak or forbidden transition, though not one that parity forbids. r²SCAN misplaces the f levels of Np, so the transitions from or to them are unreliable.", "Spin–orbit coupling, which is left out, splits a partly filled f shell, and may change the gap and this spectrum markedly.", "The onsets share the error of HSE06's gap. We have no test on such magnets, and in our tests on four magnetic dioxides of actinides HSE06 missed the measured gap by 0.3 eV on average.", "The remaining notes are on the crystal's structure and ground state.", "A partly filled 5f shell has several states in r²SCAN, and a calculation can end in one that is up to 0.1 eV per atom above the lowest, with another gap and another ranking of the magnetic orders.", "The ground state's moments on neptunium are the spins alone, without the orbital moments that spin–orbit coupling brings. The real moments on neptunium, and their order, may be quite different, or they may vanish.", "r²SCAN puts the filled 5f levels of neptunium too high and the empty ones too low, so the real gap may be much wider than r²SCAN's, as it was by 1.5 to 2 eV in our tests of three dioxides.", "With spin–orbit coupling a gap in r²SCAN is usually too narrow, so it needn't be nearer the real one than the gap without.", "r²SCAN can choose the wrong magnetic order, or give one to a crystal that really has none."], "structure": {"cell": {"a": 6.327, "c": 7.766}, "sites": [["Cs", "1a", 0, 0, 0], ["Cs", "2d", "1/3", "2/3", 0.3357], ["Ac", "1b", 0, 0, 0.5], ["Np", "2d", "1/3", "2/3", 0.8453], ["O", "3e", 0.5, 0, 0], ["O", "6i", 0.1844, 0.8156, 0.6932]], "relaxed_in": "r²SCAN", "starting_structure": "a calculated one from the Alexandria database"}, "values": {"refractive_index_at_long_wavelengths": 2.11, "electronic_permittivity": 4.44, "refractive_index_at_589_nm": 2.18, "birefringence_at_long_wavelengths": 0.001, "birefringence_at_589_nm": 0.002, "abbe_number": 19, "onset_of_direct_absorption_at_1_per_μm_eV": 4.03, "onset_above_band_gap_eV": 0.57, "onset_of_direct_absorption_at_10_per_μm_eV": 4.13, "direct_absorption_at_589_nm_per_μm": 0, "efficiency_of_an_ideal_solar_cell_0.5_μm_thick_by_direct_absorption_percent": 0.1}, "ground_state": {"method": "r²SCAN", "program": "dft", "energy_above_hull_meV_per_atom": 41, "magnetic_order": "antiferromagnetic"}, "notes_on_the_results": {"notes": ["Every transition is moved up by 1.42 eV, which makes the least direct gap 3.46 eV, as in HSE06. That is also its band gap.", "The transition across r²SCAN's least direct gap, at Γ, is forbidden or nearly so: its Kane energy 2|p|²/m is under 0.01 eV. The first transition at that point whose mean Kane energy is 1 eV or more lies 0.74 eV higher.", "Direct absorption that is under 1 per μm, but can still matter in a thick piece, begins at the least direct gap of 3.46 eV.", "The polarisations' onsets lie close together: their spread, from where one reaches 1 per μm to where all do, is 0.05 eV.", "Up to 10 eV, the mean ε₂, smoothed by 0.1 eV, has peaks of 5.3 at 4.5 eV, 4.8 at 6.4 eV and 3.8 at 7.8 eV."]}, "run_times": {"this_property": ["HSE06 single point with band energies, 2 runs (15 atoms, 36 k-points, bands at 5 k-points, spin-polarised): 4.1 to 4.2 min each on 32 vCPUs (Intel Xeon).", "PBEsol+U single point, 2 runs (15 atoms, 18 k-points, spin-polarised): 28 to 33 s each on 4 vCPUs (Intel Xeon).", "PBEsol+U search for the lowest filling of the orbitals (15 atoms, 18 k-points, spin-polarised, light settings): 88 s on 4 vCPUs (Intel Xeon).", "r²SCAN single point with independent-particle optics, 2 runs (15 atoms, 144 k-points, spin-polarised): 2.5 min (1 k-point for the optics, 60 empty bands) and 36 min (90 empty bands, k·p interpolation between the k-points) on 4 vCPUs (Intel Xeon).", "Together these used 7.1 vCPU-hours."]}}